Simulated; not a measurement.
{"formula": "CoP", "space_group": "Pnma", "property": "electron–phonon coupling and superconductivity", "method": {"name": "An attempt at harmonic phonons and their coupling to the electrons by linear response in r²SCAN, without spin–orbit coupling, and then at the isotropic Eliashberg equations, with an assumed μ* of 0.13, the conventional value (arXiv:cond-mat/9604124), which we take at the phonons' root mean square energy", "program": "dft", "known_error": "In our tests on 39 superconductors it gave 0.3 to 5.5 times the measured transition temperature, and typically 1.3 times, on 20 its λ was typically 1.5 times the value inferred from experiment, and a few metals that hardly superconduct, or don't, got transitions of up to 12 K."}, "caution": "Some of these results are doubtful; see the notes after them.", "values": {"electron_phonon_coupling_lambda": null, "superconducting_temperature_K": null}, "structure": {"cell": {"a": 5.004, "b": 3.259, "c": 5.546}, "sites": [["Co", "4c", -0.0015, 0.25, 0.2014], ["P", "4c", 0.1923, 0.25, 0.581]], "relaxed_in": "r²SCAN", "starting_structure": "a measured one from the Crystallography Open Database"}, "ground_state": {"method": "r²SCAN", "program": "dft", "energy_above_hull_meV_per_atom": 0, "magnetic_order": "ferromagnetic"}, "notes_on_the_results": {"notes": ["No value is given. The ground state has moments, which a run in PBEsol didn't keep, and this calculation is of the crystal without them.", "The run's numbers follow all the same. They may be far off.", "The DFT code relaxed the crystal again in r²SCAN, where its volume is 0.6% smaller. Linear response gave its harmonic phonons and their coupling to the electrons, on a mesh that stands for a supercell 11 Å wide. The electrons' smearing of 0.4 eV, with which the phonons were calculated, can hide a weak charge-density wave. For the sums over the Fermi surface, the phonons and their coupling were interpolated onto a much denser mesh.", "Coupling: λ = 0.33, with 0.48 states per eV per atom at r²SCAN's Fermi level. The phonons that couple have a logarithmic mean of 26.6 meV and a root mean square of 30.2 meV, so λ⟨ω²⟩ = 299 meV². That product goes inversely as the mass of the atoms that move, so it weighs light atoms most, and compares the strength of scattering only between crystals of like masses. The highest phonon is 55.9 meV.", "Phonons under 25.8 meV give half of λ. By wavevector, the 40% of the zone that couples most strongly gives half. The three lowest of the 24 branches give 18%. By the atoms that move, Co gives 0.22 and P gives 0.11.", "Transition: the isotropic Eliashberg equations give none down to 0.1 K with an assumed repulsion of μ* = 0.13, and 0.30 K with 0.10. The anisotropic equations, which let the gap vary over the Fermi surface as it can in a clean crystal, and follow the density of states away from the Fermi level, give 0.14 K.", "The coupling makes the electrons 1 + λ = 1.33 times as heavy, and with that their heat capacity over the temperature is γ = 3.03 mJ/(mol K²) per formula unit. The bands alone give a plasma energy of E = 3.5 eV and a Fermi speed of v = 0.33 × 10⁶ m/s, in the mean over directions. With no isotropic transition, no gap, penetration depth or coherence length is given.", "With an eighth of the points on the mesh for the Fermi surface, λ comes out within 1%. The full mesh's density of states is within 3% of the converged one. The phonons' own mesh wasn't refined. At q = (0, 0, 0.5), q = (0, 0.5, 0), q = (0.5, 0, 0), q = (0.5, 0, 0.5), q = (0.5, 0.5, 0) and q = (0.5, 0.5, 0.5) in the reciprocal axes of the cell that is given, where a distortion would double the primitive cell, the phonons are merely interpolated, so an instability there could be missed.", "The remaining notes are on the crystal's structure and ground state.", "Learned potentials relaxed some other structures of this formula and put them higher, and DFT didn't calculate them, so one may still be lower.", "DFT often gives a metal weak moments that the real one lacks, so this one's may not be real."]}, "run_times": {"this_property": ["r²SCAN single point, 2 runs (8 atoms): 5 s (90 k-points) and 15 s (924 k-points) on 4 vCPUs (AMD EPYC).", "r²SCAN relaxation (8 atoms, 400 k-points, 6 steps): 8 s on 16 vCPUs (AMD EPYC).", "r²SCAN DFPT electron–phonon coupling with its ground state, Boltzmann resistivity and Eliashberg equations (8 atoms, 486 k-points, 18-point q-mesh, 9,216-point fine k- and q-mesh): 20 min on 60 vCPUs (AMD EPYC).", "Together these used 20 vCPU-hours."]}}